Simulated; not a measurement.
{"formula": "Na14Mg2Te9", "space_group": "P-3", "property": "point defect", "of": {"defect": "N on Te's site", "site": ["Te", "6g", 0.0465, 0.6938, 0.6629]}, "method": {"name": "HSE06 supercell at one k-point, with the atoms held where r²SCAN+rVV10 left them after a search in PBEsol, and corrected for its size", "program": "VASP 6.6.1, with our DFT code for the band gap and the permittivities, and pydefect 0.10.1 for the correction"}, "notes": ["Charges from +3 to −1 were calculated, in a supercell of 75 atoms whose images lie 15.1 Å apart. There, at one mean-value k-point, away from Γ, VASP relaxed 23 defect structures with PBEsol, and then, with r²SCAN+rVV10, the best at each charge that the defect held. A relaxation stops, often at its first step in the second functional, once it is predicted to gain under 4 meV more in the first or 8 meV in the second, and that gain is counted. One that runs out of steps may have up to 50 meV left. The size correction (after Kumagai and Oba) uses a static permittivity of 6.5 to 6.7 by axis. Of three sites it is on the one that is lowest at a charge of −1, by 0.21 and 1.17 eV in PBEsol. Its other charges were started only there, and on another site its levels may differ.", "The remaining notes are on the crystal's structure and ground state.", "The gap in r²SCAN+rVV10 is typically 20 to 30% too narrow, by our tests.", "With spin–orbit coupling a gap in r²SCAN+rVV10 is usually too narrow, so it needn't be nearer the real one than the gap without."], "caution": "Some of these results are doubtful; see the notes after them.", "structure": {"cell": {"a": 8.786, "c": 12.303}, "sites": [["Na", "2c", 0, 0, 0.251], ["Na", "6g", 0.0241, 0.3498, 0.0891], ["Na", "6g", 0.0538, 0.682, 0.4078], ["Mg", "2d", "1/3", "2/3", 0.7422], ["Te", "1a", 0, 0, 0], ["Te", "2d", "1/3", "2/3", 0.9715], ["Te", "6g", 0.0465, 0.6938, 0.6629]], "relaxed_in": "r²SCAN+rVV10", "starting_structure": "a calculated one from the Alexandria database"}, "values": {"host_band_gap_eV": 3.03, "stable_charges": [2, 1, 0, -1], "transition_levels": [{"charges": "+2/+1", "above_valence_band_eV": 0.64, "below_conduction_band_eV": 2.39}, {"charges": "+1/0", "above_valence_band_eV": 0.95, "below_conduction_band_eV": 2.08}, {"charges": "0/-1", "above_valence_band_eV": 1.66, "below_conduction_band_eV": 1.37}]}, "ground_state": {"method": "r²SCAN+rVV10", "program": "our DFT code", "energy_above_hull_meV_per_atom": 7, "magnetic_order": "none"}, "notes_on_the_results": {"notes": ["VASP then ran HSE06 on four of the defect's structures and on the perfect cell, with the atoms held. Those are the states that were stable in r²SCAN or might become so, and the hybrid hasn't tested any other charge. The valence-band top is the perfect cell's highest level, moved by r²SCAN's step from its k-point to the true top, and the gap of 3.0 eV is HSE06's by our DFT code. These values leave out spin–orbit coupling, which narrows the ground state's gap by 0.23 eV.", "As the Fermi level rises through the gap, the defect's charge goes from +2 to +1, then 0, then −1. (+2/+1) lies 0.64 eV above the valence-band top and 2.39 eV below the conduction-band bottom. (+1/0) lies 0.95 eV above the valence-band top and 2.08 eV below the conduction-band bottom. (0/−1) lies 1.66 eV above the valence-band top and 1.37 eV below the conduction-band bottom.", "Counting from the valence-band top, the study from r²SCAN+rVV10's energies, in the same gap, has (+2/+1) at 0.55 eV; (+1/0) at 0.73 eV; (0/−1) at 1.57 eV.", "At a charge of −1, it has 1 Mg at 2.03 Å and 6 Na at 2.55 to 2.75 Å, where Te had 1 Mg at 2.82 Å and 6 Na at 3.08 to 3.15 Å. At a charge of 0, with one unpaired electron and 92% of the atoms' spin on one N, it has 1 Mg at 2.13 Å and 6 Na at 2.77 to 2.97 Å, where Te had 1 Mg at 2.82 Å and 6 Na at 3.08 to 3.15 Å. At a charge of +1, with two unpaired electrons and 92% of the atoms' spin on one N, it has 1 Mg at 2.10 Å and 3 Na at 2.50 to 3.32 Å, where Te had 1 Mg at 2.82 Å and 6 Na at 3.08 to 3.15 Å (of which 3 Na are now 3.91 to 4.80 Å away), and lies 1.1 Å off the site, and one Na atom has moved 0.8 Å away from the defect's site. At a charge of +2, with one unpaired electron and 75% of the atoms' spin on one N, it has 1 Mg at 2.00 Å, 1 Te at 2.03 Å and 2 Na at 2.33 to 2.67 Å, where Te had 1 Mg at 2.82 Å and 6 Na at 3.08 to 3.15 Å (of which 5 Na are now 4.70 to 6.41 Å away), and lies 3.2 Å off the site, and one Na atom has moved 0.8 Å away from the defect's site.", "Each charge's spin was chosen at a k-point that splits degenerate levels, and in PBEsol unless another came close there, so a higher one may be the true one. At a charge of +2 it has moved so far that it is really an interstitial beside a vacancy. Only the nearest neighbours are listed, so longer bonds may be left out.", "HSE06 often makes so wide a gap too narrow, by a few tenths of an eV or, in the widest, by over 2 eV, so levels may lie further from one edge or both than is given, and one just inside the true gap may be missed.", "The remaining notes are on the crystal's structure and ground state.", "The ground state's band edges weren't searched for again with spin–orbit coupling, so its gap with that may be too wide."], "on_the_method": {"known_error": "Only two deep acceptors' levels were checked, which were 0.06 and 0.13 eV deeper than measured."}}, "run_times": {"this_property": ["Our DFT code, r²SCAN single point (25 atoms, 18 k-points): 22 s on 4 vCPUs (Intel Xeon).", "Our DFT code, r²SCAN single point (25 atoms, 48 k-points): 14 s on 16 vCPUs (Intel Xeon).", "Our DFT code, r²SCAN single point with band energies, 3 runs (25 atoms): from 15 s (24 k-points, bands at 4 k-points) to 28 s (18 k-points, bands at 37 k-points) on 16 vCPUs (Intel Xeon), summing to 67 s.", "Our DFT code, HSE06 single point with band energies (25 atoms, 18 k-points, bands at 2 k-points): 3.5 min on 32 vCPUs (Intel Xeon).", "Our DFT code, r²SCAN DFPT Γ-point phonons, permittivity and Born charges with their ground state (25 atoms, 18 k-points, further k-points of its own for the field's response): 3.1 min on 16 vCPUs (Intel Xeon).", "pydefect, finite-size charge corrections, 28 runs: 2 to 3 s each on 4 vCPUs, summing to 65 s.", "Its runs, timed or not, include those on the perfect crystal, and the semilocal search for the defect's structures."]}}